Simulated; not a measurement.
{"formula": "BaZr2F10", "space_group": "C2/c", "property": "electronic permittivity and Born charges", "method": {"name": "HSE06 perturbation theory, with the ions held, on the structure from r²SCAN", "program": "dft", "known_error": "In our tests of HSE06 on 19 crystals without moments, the electronic permittivity was typically 2% from the measured one, and at worst 35% too low."}, "notes": ["The indices and the reflectance, at normal incidence, hold well below the gap and above the vibrations, and the polarisability is by Clausius and Mossotti's relation. A single permittivity is a mean over directions, and the single index and the reflectance follow from the mean electronic permittivity. The principal indices are listed lowest first, and the birefringence is their spread.", "Tensors have x along a and y in the plane of a and b, and a Born tensor is that of the atom at its site's listed position, with a row for each direction of the field. An element's sites are numbered in the structure's order.", "The structure's stability wasn't tested in HSE06.", "The remaining notes are on the crystal's structure and ground state.", "The gap of a halide in r²SCAN is typically 25 to 35% too narrow, by our tests."], "values": {"electronic_permittivity": 2.23, "refractive_index": 1.49, "principal_refractive_indices": [1.488, 1.498, 1.499], "birefringence": 0.011, "reflectance_below_the_gap": 0.039, "electronic_polarisability_Å3_per_formula_unit": 13.9, "electronic_permittivity_tensor": [[2.21, 0, 0], [0, 2.25, 0], [0, 0, 2.24]], "born_charges_e": [{"site": "Ba", "mean": 2.75, "tensor": [[2.69, 0, 0], [0, 2.87, 0], [0.09, 0, 2.7]]}, {"site": "Zr", "mean": 4.58, "tensor": [[4.58, 0.16, 0.08], [0, 4.47, 0.35], [0.02, 0.12, 4.69]]}, {"site": "F1", "mean": -1.28, "tensor": [[-1.73, 0, 0.93], [0, -0.77, 0], [0.9, 0, -1.33]]}, {"site": "F2", "mean": -1.27, "tensor": [[-1.61, 0, -0.88], [0, -0.76, 0], [-0.94, 0, -1.43]]}, {"site": "F3", "mean": -1.2, "tensor": [[-1.5, -0.24, -0.79], [-0.23, -0.71, -0.19], [-0.76, -0.2, -1.38]]}, {"site": "F4", "mean": -1.21, "tensor": [[-0.93, 0.11, 0.32], [0.17, -1.66, -0.32], [0.38, -0.36, -1.04]]}, {"site": "F5", "mean": -1.17, "tensor": [[-1.02, -0.47, 0.33], [-0.43, -1.39, 0.24], [0.32, 0.26, -1.09]]}, {"site": "F6", "mean": -1.12, "tensor": [[-0.82, -0.17, 0.04], [-0.17, -1.38, -0.54], [0.02, -0.53, -1.15]]}]}, "structure": {"cell": {"a": 6.074, "b": 15.644, "c": 8.779, "beta": 106.65}, "sites": [["Ba", "4e", 0, 0.0699, 0.25], ["Zr", "8f", 0.1874, 0.3447, 0.0972], ["F", "4e", 0, 0.2988, 0.25], ["F", "4e", 0, 0.7987, 0.25], ["F", "8f", 0.1121, 0.3602, 0.5636], ["F", "8f", 0.1487, 0.2068, 0.0701], ["F", "8f", 0.194, 0.0552, 1.0001], ["F", "8f", 0.2412, 0.4328, 0.2663]], "relaxed_in": "r²SCAN", "starting_structure": "a measured one from the Crystallography Open Database"}, "ground_state": {"method": "r²SCAN", "program": "dft", "energy_above_hull_meV_per_atom": 14, "magnetic_order": "none"}, "run_times": {"this_property": ["HSE06 single point (26 atoms, 10 k-points): 22 s on 16 vCPUs (AMD EPYC).", "HSE06 DFPT permittivity and Born charges with their ground state (26 atoms, 10 k-points): 9.0 min on 16 vCPUs (AMD EPYC).", "Together these used 2.5 vCPU-hours."]}}